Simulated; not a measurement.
{"material": "amorphous Ge₄₁Si₂₅Se₂₉S₅", "nominal_atomic_percent": {"Ge": 41.0, "S": 5.0, "Se": 29.0, "Si": 25.0}, "how_its_cells_were_made": "A learned potential (a NEP) cooled 6 melts of about 100 atoms (starting temperature 1200 K) at 0.7 K/ps, under 0.3 GPa, and another, PET-MAD, annealed them. VASP, in r²SCAN+rVV10 without spin, then relaxed each glass's atoms and volume at 0 K. The melts were cooled under a load, which was chosen to bring six trial glasses near their measured densities. So fast a quench leaves more disorder than a real glass has, and the composition may really crystallise or unmix.", "cell": "Number 3 of 6. One cell's values scatter about the glass's.", "atoms_in_the_cell": {"Ge": 41, "S": 5, "Se": 29, "Si": 25}, "structure": {"method": "A learned potential's quench, last relaxed in r²SCAN+rVV10 by our DFT code.", "cubic_cell_side_angstrom": 13.443, "positions_angstrom": {"Ge": [[6.99, 2.33, 9.76], [3.93, 4.32, 7.96], [2.33, 9.28, 8.88], [4.64, 7.04, 11.77], [8.74, 11.16, 12.24], [0.68, 7.44, 3.37], [7.67, 9.25, 11.11], [4.24, 12.71, 9.4], [11.84, 4.55, 7.62], [6.43, 0.01, 10.37], [9.66, 6.95, 4.72], [13.43, 8.08, 5.82], [10.12, 6.39, 2.35], [2.27, 7.28, 12.29], [4.14, 2.96, 0.76], [5.26, 9.4, 11.45], [7.39, 5.89, 4.89], [10.71, 1.4, 7.49], [2.86, 13.33, 7.08], [6.23, 4.09, 11.26], [5.91, 6.86, 8.11], [4.53, 7.06, 2.37], [6.51, 5.84, 12.97], [10.03, 7.98, 0.35], [7.11, 12.99, 12.66], [4.54, 10.19, 9.22], [4.9, 5.59, 9.86], [9.69, 6.01, 10.58], [2.23, 7.53, 1.35], [3.98, 6.38, 6.62], [1.82, 7.37, 7.4], [5.58, 4.89, 1.65], [6.74, 1.34, 6.21], [7.35, 5.09, 7.21], [8.25, 12.31, 9.19], [8.03, 9.92, 8.75], [0.62, 5.44, 8.67], [0.71, 0.11, 3.45], [8.64, 0.05, 7.12], [1.5, 11.23, 7.59], [9.49, 4.79, 8.47]], "S": [[11.45, 7.38, 10.03], [11.64, 11.78, 6.0], [3.07, 12.56, 11.4], [13.41, 2.11, 6.12], [6.98, 12.12, 2.52]], "Se": [[10.2, 13.11, 3.06], [12.85, 10.59, 2.13], [0.29, 12.97, 8.83], [9.99, 2.97, 5.61], [13.07, 11.77, 12.27], [2.97, 10.51, 3.4], [9.71, 10.31, 0.8], [9.39, 2.54, 9.45], [12.47, 5.81, 2.2], [1.35, 9.15, 11.04], [9.99, 9.2, 4.02], [11.01, 4.61, 12.06], [0.71, 1.85, 11.37], [4.22, 2.9, 11.82], [8.16, 11.66, 5.66], [5.74, 9.32, 5.36], [1.51, 5.34, 4.43], [11.99, 1.93, 0.74], [5.0, 13.06, 5.56], [9.29, 4.18, 1.92], [1.84, 3.68, 1.09], [1.85, 3.37, 8.36], [6.17, 8.73, 1.52], [10.05, 9.06, 7.77], [3.4, 2.8, 4.59], [8.08, 1.47, 0.3], [0.99, 5.43, 11.28], [12.42, 8.01, 13.28], [10.15, 12.3, 10.64]], "Si": [[1.79, 0.07, 1.34], [1.74, 1.29, 5.24], [12.01, 2.73, 4.57], [12.72, 4.93, 4.33], [0.79, 11.21, 3.84], [8.14, 0.52, 2.42], [4.75, 1.15, 3.76], [6.97, 1.99, 3.87], [0.98, 11.42, 0.63], [11.99, 1.11, 2.88], [4.06, 0.59, 1.59], [1.05, 13.06, 10.99], [6.01, 3.1, 7.69], [8.38, 7.23, 12.16], [5.59, 12.37, 0.88], [6.09, 9.15, 7.66], [12.35, 6.4, 11.69], [11.7, 6.32, 5.93], [0.77, 1.85, 0.23], [2.67, 9.88, 1.13], [5.26, 7.12, 4.72], [4.85, 10.18, 0.29], [7.34, 4.21, 3.16], [10.0, 10.41, 5.95], [13.37, 10.49, 5.91]]}}, "density": {"method": "The volume that VASP's r²SCAN+rVV10 gave after the learned potential's quench.", "known_error": "It was about 4% under the measured density in 32 chalcogenide glasses and films.", "g_per_cm3": 4.19}, "thermal_conductivity": {"method": "Calculated by the harmonic theory of Allen and Feldman, in r²SCAN+rVV10 without spin, by our plane-wave PAW DFT code. That relaxed the cell's atoms again at its volume, to 0.003 eV/Å, and found its force constants by perturbation theory, at 300 eV and Γ. They were interpolated to 4×4×4 wavevectors. The long-ranged forces of the Born charges are left out in this cell, where the filled and empty levels at that k-point, which may be a defect's, lie within 0.5 eV, and the levels there are smeared by 0.05 eV. A mode's diffusivity sums its couplings to the others by the heat flux, and we gave that sum's delta function a Gaussian's standard deviation of 0.6 meV, which is four spacings of the lower half of the modes. The modes have Bose–Einstein statistics, and the structure is frozen at every temperature. Anharmonicity, the long free paths of sound waves, any electrons' heat and a film's interfaces are left out.", "known_error": "It usually reads low, and it failed its check on changes. For about 35 chalcogenide glasses and films at room temperature, it gave a median of about 0.75 of the measured value, and 0.6 to 1.15 for eight in ten. Most bulk selenides read about 0.7, as did Ge₂Sb₂Te₅, the best-measured film, while one laboratory's films and two Te-rich glasses mostly read high. It followed the changes among bulk Ge–Ga–Se glasses, but among like tellurides it did worse than assuming none. Other temperatures are unchecked, and many such glasses soften or crystallise below 600 K.", "at_300_k_w_per_m_k": 0.248, "along_x_y_and_z_at_300_k_w_per_m_k": [0.237, 0.241, 0.265], "by_temperature_w_per_m_k": {"100 K": 0.208, "150 K": 0.23, "200 K": 0.24, "250 K": 0.245, "300 K": 0.248, "400 K": 0.251, "500 K": 0.252, "600 K": 0.253}}, "run_times": ["r²SCAN+rVV10 relaxation, perturbation theory and Allen–Feldman sums in our DFT code (100 atoms): 633 s on 16 vCPUs (AMD EPYC)."]}